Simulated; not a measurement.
{"formula": "CaPuGe2O7", "space_group": "C2", "property": "magnetic ground state among collinear orders", "method": {"name": "r²SCAN", "program": "dft", "known_error": "On compounds of Ce, Yb and the actinides in our tests, it told rightly whether a magnet has a net moment or is an antiferromagnet in 29 of 41, and gave moments to 30 of 43 that have no magnetic order."}, "notes": ["The moments are spins alone, and a site's is that within a sphere whose radius is about 0.4 of its atom's shortest bond.", "The values with spin–orbit coupling rest on a further run, with no atom moved and the spins started along c. All the others leave it out. A small change in an actinide's spin doesn't show that the coupling matters little.", "A partly filled 5f shell has several states in r²SCAN, and a calculation can end in one that is up to 0.1 eV per atom above the lowest, with another gap and another ranking of the magnetic orders.", "The moments on plutonium are the spins alone, without the orbital moment, which opposes the spin and is usually as large or larger. The real moments on plutonium, and their order, may be quite different, or they may vanish.", "r²SCAN puts the filled 5f levels of plutonium too high and the empty ones too low, so the real gap may be much wider than r²SCAN's, as it was by 1.5 to 2 eV in our tests of three dioxides."], "caution": "Some of these results are doubtful; see the notes after them.", "values": {"magnetic_order": "ferromagnetic", "kind_of_order_is_decided_in_this_method": false, "net_moment_μB_per_formula_unit": 4.0, "magnetisation_T": 0.29, "site_moments_μB": {"Pu": 3.53}, "with_spin_orbit": {"sizes_of_spin_moments_μB": {"Pu": 3.36}, "net_spin_moment_μB_per_formula_unit": 3.84}, "without_it_on_the_same_k_points": {"sizes_of_spin_moments_μB": {"Pu": 3.53}, "net_spin_moment_μB_per_formula_unit": 4.0}, "list_of_orders": [{"order": "parallel spins", "energy_meV_per_magnetic_atom": 0}, {"order": "spins opposed in all of the Pu–Pu pairs at 4.94 Å and half at 5.85 Å", "energy_meV_per_magnetic_atom": 0.1}, {"order": "spins opposed in all of the Pu–Pu pairs at 4.94 Å and all at 5.85 Å", "energy_meV_per_magnetic_atom": 0.2}, {"order": "spins opposed in none of the Pu–Pu pairs at 4.94 Å and half at 5.85 Å", "energy_meV_per_magnetic_atom": 0.3}]}, "structure": {"cell": {"a": 7.099, "b": 9.267, "c": 4.954, "beta": 102.37}, "sites": [["Ca", "2a", 0, 0, 0], ["Pu", "2a", 0, 0.6131, 0], ["Ge", "4c", 0.2195, 0.2928, 0.414], ["O", "2b", 0, 0.2439, 0.5], ["O", "4c", 0.1103, 0.802, 0.2746], ["O", "4c", 0.2087, 0.4518, 0.2226], ["O", "4c", 0.2437, 0.6431, 0.7858]], "relaxed_in": "r²SCAN", "starting_structure": "a calculated one from the Alexandria database"}, "ground_state": {"method": "r²SCAN", "program": "dft", "energy_above_hull_meV_per_atom": 62}, "notes_on_the_results": {"notes": ["By their coarse meshes of k-points, the list's energies can be several meV off.", "The lowest orders that were compared lie within 1 meV per magnetic atom of each other, so in this method the crystal would order only below about 10 K, if at all, unless other pairs of spins couple more strongly.", "The magnetic order is undecided, since the lowest states are too close to rank with confidence. One of them has opposed spins and no net moment, and the values are for another.", "This is the lowest state found from six collinear starts. The list's distances and energies, per Pu, are from rougher runs with fewer k-points, on the structure to which parallel spins first relaxed. With the two compared states relaxed and with the full k-points, the best other state lies 0.4 meV per Pu higher. In the rougher runs, an opposed order at +0.3 meV per Pu has a gap in r²SCAN that is 0.12 eV wider than parallel spins'. The list leaves out further states, from +0.3 up.", "Parallel spins gain 8.6 meV per Pu by a distortion that changes the crystal's symmetry, to which an opposed order led, and the comparison allows for that. Much of that gain may come from another filling of the f orbitals, and not from the atoms' moves.", "A distortion to a lower symmetry strains the crystal by up to 0.5% and shifts atoms by up to 0.05 Å, which is averaged out in the structure that is given. Before that averaging, Pu has 6 O at 2.21 to 2.26 Å."]}}